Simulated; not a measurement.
{"formula": "MnInTeO6", "space_group": "Pc", "property": "band gap and magnetic moments under pressure", "method": {"name": "r²SCAN+U (U = 1.7 eV on Mn), from cells of slightly less and more volume with the shape and atoms relaxed, at 0 K", "program": "dft", "known_error": "In our tests of r²SCAN on nine mostly stiff crystals without moments, the gap's dE/d ln V was on average 1.0 eV from the measured one and its dE/dP 7 meV per GPa, though a soft crystal's error per GPa can be many times that, and those tests say nothing of a magnet's slopes."}, "notes": ["The slopes leave out spin–orbit coupling, which can change them.", "The remaining notes are on the crystal's structure and ground state.", "In our tests on oxides, the gap in r²SCAN with a U missed measured ones by 0.5 eV on average, and was about as often too wide as too narrow.", "r²SCAN+U can choose the wrong magnetic order, or give one to a crystal that really has none.", "With a U, an order of the d orbitals can distort a crystal far more than it really does."], "caution": "Some of these results are doubtful; see the notes after them.", "values": {"gap_slope_with_pressure_meV_per_GPa": 5.7, "gap_slope_with_log_volume_eV": -0.98, "least_direct_gap_slope_with_log_volume_eV": -1.67, "log_moment_slope_with_log_volume": 0.21, "hydrostatic_bulk_modulus_GPa": 171}, "structure": {"cell": {"a": 4.721, "b": 4.724, "c": 10.329, "beta": 115.04}, "sites": [["Mn", "2a", 0, 0.2396, 0], ["In", "2a", 0.3366, 0.2671, 0.3326], ["Te", "2a", 0.6701, 0.2392, 0.666], ["O", "2a", 0.016, 0.4121, 0.8322], ["O", "2a", 0.3342, 0.0458, 0.5136], ["O", "2a", 0.3824, 0.4753, 0.1626], ["O", "2a", 0.6484, 0.0468, 0.8238], ["O", "2a", 0.7286, 0.4389, 0.5169], ["O", "2a", 0.9615, 0.0546, 0.1574]], "relaxed_in": "r²SCAN+U (U = 1.7 eV on Mn)", "starting_structure": "a calculated one from the Alexandria database"}, "ground_state": {"method": "r²SCAN+U", "program": "dft", "energy_above_hull_meV_per_atom": 36, "band_gap_eV": 0.93, "band_gap_with_spin_orbit_eV": 0.93, "magnetic_order": "antiferromagnetic", "kind_of_order_is_decided_in_this_method": false}, "notes_on_the_results": {"notes": ["With 2% less and more volume (steps of 0.02 in ln V), and the shape and atoms relaxed, in the same magnetic order, the pressure changes by +3.61 and −3.22 GPa, which is a bulk modulus of 171 GPa. Each 1% of volume changes a by 0.44%, b by 0.46% and c by 0.17%, and the angles too.", "The r²SCAN+U gap changes by +23 meV when squeezed and by −17 meV when stretched, so dE/d ln V is −0.98 eV and dE/dP is 5.7 meV per GPa.", "The least direct gap changes by +37 meV when squeezed and by −30 meV when stretched, so its dE/d ln V is −1.67 eV and its dE/dP is 9.8 meV per GPa.", "The integral of the spin density's size, which is 0.47 μB per atom, changes by −0.39% when squeezed and by +0.43% when stretched, so d ln m/d ln V is 0.21.", "A slope of under 1 eV in the volume is within the method's error, so even its sign is unsure.", "The remaining notes are on the crystal's structure and ground state.", "The crystal's relaxation began in space group P4_2nm with 18 atoms in the primitive cell, and didn't keep that symmetry.", "The magnetic order is undecided, since the lowest states are too close to rank with confidence.", "The gap depends on the order: in r²SCAN+U and on the same k-points, another state, with a net moment of 4.0 μB per formula unit, has a gap that is 0.05 eV narrower."]}, "run_times": {"this_property": ["r²SCAN+U relaxation in a fixed cell, 7 runs (36 atoms, 90 k-points, spin-polarised): from 2.9 min (7 steps) to 7.3 min (6 steps) on 16 vCPUs, summing to 37 min.", "r²SCAN+U single point, 3 runs (18 atoms, 180 k-points, spin-polarised): 18 to 20 s each on 16 vCPUs (AMD EPYC), summing to 56 s.", "r²SCAN+U single point with band energies, 3 runs (18 atoms, 180 k-points, bands at 85 k-points, spin-polarised): 22 to 90 s each on 16 vCPUs, summing to 2.4 min.", "Together these used 11 vCPU-hours."]}}